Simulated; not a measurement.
{"film": "Rh", "face": "Rh(111)", "precursor": "Rh(acac)(cod)", "co_reactants": ["CH3CH(CH3)OH"], "abbreviations": {"Hacac": "acetylacetone (enol), C5H8O2", "acac": "acetylacetonate, C5H7O2", "cod": "1,5-cyclooctadiene, C8H12"}, "about": "A calculated cycle of thermal atomic layer deposition (ALD), in growth on one face of the film itself, so it says nothing of nucleation on another material. Its values are calculated, and use a measurement only where they say so. The precursor and the process may never have been tried, and volatility wasn't calculated. * marks an adsorbed species, (g) a gas and (s) a solid. Formulas show which atoms are joined, and no multiple bonds.", "caveat": "In rev-vdW-DF2's tests of this slab with Cl, CO and an adatom, a finer k-mesh than the energies' moved an energy of adsorption by up to 0.01 eV (0.6%), a wider cell (where the site was the same) by 0.04 eV (2.1%), and more held layers by 0.06 eV (3.0%), where the percentages are of those energies' mean size. The clean slab has no moment in rev-vdW-DF2, but r²SCAN+rVV10 has a magnetic state that is 3 meV an atom lower, which isn't used.", "series": ["Thermal ALD on Rh(111) with CH3CH(CH3)OH, in which the metal's precursor changes", "Thermal ALD on Rh(111) from Rh(acac)(cod), in which the co-reactant changes", "Thermal ALD from Rh(acac)(cod) and CH3CH(CH3)OH, in which the film or its face changes"], "conditions": "Rh(acac)(cod) at 10 Pa for 2 s, then CH3CH(CH3)OH at 100 Pa for 10 s, each followed by 5 s in vacuum.", "method": {"slab": "The slab was cut from the crystal at rev-vdW-DF2's lattice (a = 3.811 Å), and is 6.6 Å thick, with its lowest 50% of atoms held.", "dft": "Plane-wave PAW DFT in our DFT code. Each adsorbed fragment and each step was calculated alone on a slab about 11 to 14 Å wide. Learned potentials proposed poses and paths, and rev-vdW-DF2 gave the structures and the adsorbates' harmonic vibrations. r²SCAN+rVV10, optB88-vdW and RPBE are single points on those. optB88-vdW is close kin to rev-vdW-DF2, so their agreement shows little. RPBE has no dispersion, and can leave a molecule unbound on those structures, which acts as a false barrier to its landing, so its kinetics means little for bulky precursors.", "network": "The steps were listed by rule: the loss of each ligand, the scissions of small fragments, chosen transfers of H and of ligands, and the ways to volatile products. A step outside that list may be faster. A metal complex or silane that any of our cycles doses is taken only in the pose in which it lands, even where a step makes it on the face. Some have a form that is lower by 0.2 to about 2 eV, so such a step can be far too slow. A larger ligand breaks down only by the one or two routes that a rough search with the learned potential PET-MAD found easiest, and takes H in one order. That choice matters: for one Ru precursor, adding other cycles' carbon fragments cut the growth 7 to 600 times, and the precursor's own deposition thousands of times.", "rates": "Harmonic transition-state theory, on the adsorbates' own modes less a saddle's lowest, with those under 50 cm⁻¹ raised to that, and ideal gases with their full entropy. There's no tunnelling, and equivalent paths count once. Diffusion and a molecule's landing in its adsorbed state are assumed to have no barrier. An atom joins or leaves a solid, with no barrier, as a bare adatom. On a flat face a lone one usually lies well above the solid, so the last ligand may leave more easily at a real step or island. A metal atom can also do so with one of the face's O, as at a kink, and in a further run with one halogen. Either can give etching, which may or may not be real. Where DFT's layers of a compound film's own elements, or of Al or Zn, gather into islands, atoms also pass straight between those and the solids, which can speed etching as well as growth, though a step's values are a lone adatom's. Other atoms first have to leave theirs.", "simulation": "Our own mean-field rate equations, with 15 sites a nm² and nothing fitted to measurements, ran from the clean face for up to 100 cycles. Residues can go on building up for thousands, so even a growth that isn't marked as still changing may later fall, or stop. By-products never return, one with a metal, Si or B but no C or H leaves no faster than its vapour pressure in that functional allows (where it isn't also a reactant, and the calculated solids and 100 Pa of O2 can make it up; RPBE's is often many powers of ten above the others', and can give false etching), and the face keeps its structure. In a cycle, residues stay on top and block the face, and a solid that their chemical potentials favour is only noted. The precursor was also run by itself, on the steps that all its cycles on this face share, and once more with its metal's carbides, nitrides, oxides and phosphides free to grow and one atomic layer of the film within reach. Any carbon of its own can also become graphite, with no barrier, in a third such run, and in no other. In those three its own O, and its N except on a nitride, are crowded as its other fragments are. No other solid has a surface of its own, so the model can miss the growth of an oxide that ends a real window. The cycles ended sooner only where they repeated exactly, or were very slow to integrate. Any others are marked as still changing if their deposit varied by over 5% plus 0.005 atoms a nm² in the last 30, unless they swing. A swing's mean can depend on the time steps. Bare foreign adatoms that are under 1e-20 a site name no solid, unless the face also holds islands of them, or bare carbon chains.", "crowding": "A fragment's binding weakens as in DFT's layers of it, or of one with the same two or more atoms other than H, and steeply beyond the densest, which a small cell can make too sharp for a large ligand. Any other, and NH3, is raised by the layer's spreading pressure times its van der Waals footprint, and if it's volatile by at most its binding. Any attraction in DFT's layers is left out, unless single atoms gather into islands. A gas with a calculated vapour pressure counts as volatile above 1e-4 Pa, a sharp switch that can itself start or stop the growth. Only this cycle's own layers lend their curves, so another cycle on this face may crowd the same fragment differently. A molecule that may lie on top of the layer takes almost no room, so one that evaporates slowly can pile up past a layer. A metal complex's saddle is raised as its reactants are, and any other by the mean of its two sides. There are no hydrogen bonds between unlike species, so NH3 and H2O are hindered too much. In 5678 of our rev-vdW-DF2 calculations of a fragment or a saddle in a layer of another, made after this rule was chosen, the mean rise was 0.52 eV, and 0.80 eV by this rule, whose mean error was 0.50 eV (77% of the rises' mean size). 40% of those layers were of O, CO, Cl or F, and 75% on pure metals. A full layer can jam, since a step's products need their whole size in it, which can give a false lack of growth. Growth can be very sensitive to those sizes: making one residue 7% smaller cut one cycle's a hundredfold, and giving fragments that differ only in H their own sizes, in place of one, moved some onsets by over 200 K, in several functionals alike. The model also assumes that H crowds only H, that bare metal atoms crowd only each other, that a co-reactant's own O, N, halogen, Si, B, Al or Zn species crowd only each other (but for O beside a halide or oxide precursor), and that all the rest crowd each other. In DFT's layers those groups do crowd each other. The assumption stands in for a real layer's defects and for reactions on top of it, so the groups' amounts can add up to more than a real face holds. One further run has a single group. Where a layer was calculated in two cells, and its lone fragment binds more strongly in the wider one than in the narrower, that gain counts as part of the crowding here, also for the fragments that take its curve, and so isn't in the printed steps."}, "checks_against_measurements": ["This model missed our pass mark against published processes (70% of each outcome right, and temperatures within 50 K, better than guessing their median and 75% in order). So did an earlier version, whose cases guided its changes. It ran at its own doses, on flat faces, and is fitted to no case, but wasn't built blind to any. Growth counted, self-limited or not, at any temperature that the paper tried, unless one foreign solid stayed favoured. The figures are rev-vdW-DF2's. Its new cases are too few for a pass. Of 6 processes that grew the metal, it grew it in 3, but all of those are just old cases with one more dose. In 6 that grew an oxide or a nitride, it grew no metal, but nothing else either. For 7 precursors, its temperatures of decomposition were a mean 219 K from the published ones (42% of the absolute temperature; +162 K with its sign), or 120 K (23%; +40 K) if their carbon can become graphite, against 85 K for guessing their median. Many of the published ones are only upper bounds, and one is disputed. On the old cases, which are no test of the changes, it grew the metal in 19 of the 24 that did (RPBE in 4, and rev-vdW-DF2 in 2 if every adsorbate crowds every other), and wrongly in 3 of the 11 that didn't. It was off by 78 K (16%; +58 K) in 18 lowest reported temperatures of growth, against 47 K for guessing, and by 267 K (50%; +255 K) in 8 of decomposition, or 126 K (24%; +37 K) with graphite, against 86 K. Temperatures outside 50 to 650 °C count as those ends, and without graphite 9 of the 15 precursors didn't decompose below 650 °C. Most of the processes that grew the metal burn the ligands of Ru, Rh or Ir, and none confirms the model's growth from a chloride, or of a silicide or an aluminide.", "Against the tabulated enthalpies of 26 whole reactions of 12 precursors (halides, carbonyls and RuO₄), for each molecule of precursor, the mean absolute error was 1.57 eV (47% of the mean size) in rev-vdW-DF2, 1.59 (47%) in r²SCAN+rVV10, 1.94 (57%) in optB88-vdW and 1.76 (52%) in RPBE. Every one was too far uphill in every method, so the methods' spread doesn't show this error. VASP repeated three of them in all but RPBE, and was a further 0.05 to 0.36 eV uphill (2% to 13% of the error). In rev-vdW-DF2, 93 differences between them of over 0.3 eV (5.1 on average) were 15% off, and 95% had the right sign. So rev-vdW-DF2 missed our pass mark (0.5 eV and 15%). For 3 that burn two precursors' ligands, the mean absolute error was 5.53 eV (8.9% of the mean size) in rev-vdW-DF2, 4.46 (7.1%) in r²SCAN+rVV10, 5.67 (9.1%) in optB88-vdW and 4.88 (7.8%) in RPBE. So rev-vdW-DF2 missed our pass mark (the same).", "Against 15 barriers of small molecules on Ru, Rh, Ir and NiAl, derived from measurements (three are those of functionals that match molecular beams, one of them RPBE), the mean absolute error was 0.41 eV (46% of the mean size) in rev-vdW-DF2, 0.50 (55%) in r²SCAN+rVV10, 0.35 (39%) in optB88-vdW and 0.16 (18%) in RPBE. On average rev-vdW-DF2 put the 7 from the gas 0.56 eV (77%) too low, the 5 splittings on the surface 0.29 eV (31%) too low and the 3 recombinations 0.28 eV (22%) too high. In rev-vdW-DF2, 29 differences between them of over 0.2 eV (0.87 on average) were 58% off, and 86% had the right sign. So rev-vdW-DF2 missed our pass mark (0.2 eV and 25%, with differences under 50% off and 85% right in sign). RPBE met it. Trends between faces are barely tested. No measured case had a halogen, a precursor or a large ligand, or was on Mo or a silicide.", "Against 9 binding energies of H, O and small molecules on Ru, Rh and Ir, derived from measurements, the mean absolute error was 0.33 eV (29% of the mean size) in rev-vdW-DF2, 0.49 (43%) in r²SCAN+rVV10, 0.33 (29%) in optB88-vdW and 0.29 (25%) in RPBE. In rev-vdW-DF2, all of them were too strong. RPBE's error is mostly that of NH₃ and two alkanes, which it binds too weakly or not at all. In rev-vdW-DF2, 7 differences between them of over 0.2 eV (0.61 on average) were 25% off, and 100% had the right sign. So rev-vdW-DF2 missed our pass mark (0.2 eV and 25%, with differences under 50% off and 85% right in sign). Trends between faces are barely tested. No measured case had a halogen, a precursor or a large ligand, or was on Mo or a compound."], "this_network": {"fragments": 93, "steps": {"with a saddle": 123, "with an estimated top": 3}, "layers": 12}, "how_steps_are_given": "Each functional's list is the reaction energy and the barrier (electronic, in eV), and log10 of the rate constant per second at 200, 300 and 400 °C. All are for the bare face, and count from reactants that lie apart, so crowding changes them. A rate is the constant times each reactant's coverage, and a landing's is for one site at its dose's pressure. The bonds and the prefactor are rev-vdW-DF2's, and the prefactor goes with the electronic barrier at 300 °C. The lists of fastest steps rank only scissions, chosen transfers and desorption, and not additions or most other reverse steps, which may be faster.", "cycle": {"simulation": "rev-vdW-DF2's at 400 °C", "outcome": "no growth of Rh, with solid C favoured", "route": "A closed route for one unit of film, which doesn't run at any useful rate. It's pieced together from the commonest steps in any of that simulation's cycles, with a preference for taking up a co-reactant and for ordinary by-products.", "net": {"reaction": "Rh(acac)(cod)(g) + 3/2 CH3CH(CH3)OH(g) → Rh(s) + 3/2 CH3C(CH3)O(g) + CH2CO(g) + 5 C2H4(g) + CO(g)", "electronic energy, and free energy at 200, 300 and 400 °C with each gas at 1 bar, in eV": {"rev-vdW-DF2": [5.94, 0.2, -0.87, -1.92], "r²SCAN+rVV10": [6.57, 0.82, -0.24, -1.29], "optB88-vdW": [5.69, -0.05, -1.12, -2.17], "RPBE": [4.01, -1.73, -2.79, -3.85]}, "agreement": "The functionals agree on the sign at 300 °C, where they differ by up to 2.55 eV, or 203% of its mean size.", "by_other_methods": {"about": "Enthalpy at 298 K, partly from measurement. The gases and the solid's free atoms are in each method, in Gaussians, with rev-vdW-DF2's vibrations. The atoms condense by their elements' measured enthalpies of sublimation (CRC Handbook, 2000), and a compound forms from its elements in rev-vdW-DF2. It has no spin–orbit coupling, whose lowering of a heavy atom would put deposition further downhill. No rate or simulation uses it. Against the tabulated enthalpies of 12 reductions of gaseous halides and oxides by H₂, the mean absolute error was 0.46 eV (20% of the mean size) in ωB97M-V, 0.55 (23%) in ωB97M(2) and 0.35 (15%) in CCSD(T). So ωB97M-V missed our pass mark (0.5 eV and 15%). On the 26 reactions by which the slabs' methods were checked, the mean absolute error was 0.72 eV (21% of the mean size) in ωB97M-V, 0.85 (25%) in ωB97M(2) and 0.32 (9.4%) in CCSD(T). On the 3 that burn ligands, the mean absolute error was 1.68 eV (2.7% of the mean size) in ωB97M-V, 1.68 (2.7%) in ωB97M(2) and 0.32 (2.1%) in CCSD(T) (on the 1 that gave a value). No scored case had Rh or Ir.", "enthalpy_at_25_°C_eV": {"CCSD(T)": 4.8, "ωB97M-V": 4.48, "ωB97M(2)": 5.12}}}, "doses": [{"dose": "Rh(acac)(cod)", "sum": "Rh(acac)(cod)(g) + 3 CCHCHCHCCHCHC* → Rh(s) + CH2CO(g) + 6 CCHCHC* + 5 C2H4(g) + CO(g)", "steps": [{"step": "Rh(acac)(cod)(g) → Rh(acac)(cod)*", "rev-vdW-DF2": [-2.69, 0.0, 3.7, 3.6, 3.6], "r²SCAN+rVV10": [-3.38, 0.0, 3.7, 3.6, 3.6], "optB88-vdW": [-2.74, 0.0, 3.7, 3.6, 3.6], "RPBE": [0.5, 0.5, -8.7, -7.8, -7.1]}, {"step": "Rh(acac)(cod)* → Rh(cod)* + acac*", "rev-vdW-DF2": [0.01, 0.35, 10.0, 10.7, 11.2], "r²SCAN+rVV10": [0.12, 0.48, 8.7, 9.6, 10.3], "optB88-vdW": [0.04, 0.36, 9.9, 10.6, 11.1], "RPBE": [-0.37, 0.08, 12.9, 13.1, 13.1], "bonds_at_the_saddle": "Rh–O 3.06 Å", "log10_prefactor": 13.8}, {"step": "Rh(cod)* → Rh(cyclo[CH2CH2CHCHCH2CHCHCH])* + H*", "rev-vdW-DF2": [0.12, 0.98, 3.3, 4.9, 6.0], "r²SCAN+rVV10": [0.09, 0.9, 4.1, 5.5, 6.6], "optB88-vdW": [0.18, 1.06, 2.4, 4.2, 5.4], "RPBE": [0.2, 1.36, -0.8, 1.5, 3.2], "bonds_at_the_saddle": "C–H 1.18 Å", "log10_prefactor": 13.5}, {"step": "Rh(cyclo[CH2CH2CHCHCH2CHCHCH])* → Rh* + cyclo[CH2CH2CHCHCH2CHCHCH]*", "note": "Its top is the highest of several saddles.", "rev-vdW-DF2": [0.19, 1.14, 1.4, 3.3, 4.5], "r²SCAN+rVV10": [-0.02, 1.01, 2.8, 4.4, 5.5], "optB88-vdW": [0.3, 1.21, 0.6, 2.6, 4.0], "RPBE": [1.02, 1.96, -7.3, -4.0, -1.6], "bonds_at_the_saddle": "Rh–C 2.02 Å", "log10_prefactor": 13.3}, {"step": "cyclo[CH2CH2CHCHCH2CHCHCH]* → cyclo[CH2CHCHCHCH2CHCHCH]* + H*", "rev-vdW-DF2": [-0.43, 0.4, 9.9, 10.5, 10.9], "r²SCAN+rVV10": [-0.5, 0.38, 10.1, 10.6, 11.0], "optB88-vdW": [-0.34, 0.5, 8.9, 9.6, 10.2], "RPBE": [-0.25, 0.55, 8.4, 9.2, 9.8], "bonds_at_the_saddle": "C–H 1.48 Å", "log10_prefactor": 14.0}, {"step": "cyclo[CH2CHCHCHCH2CHCHCH]* → cyclo[CCHCH2CHCHCHCH2CH]* + H*", "rev-vdW-DF2": [0.06, 0.55, 8.6, 9.4, 10.0], "r²SCAN+rVV10": [0.03, 0.55, 8.5, 9.3, 9.9], "optB88-vdW": [0.13, 0.62, 7.8, 8.7, 9.4], "RPBE": [0.11, 0.61, 7.9, 8.8, 9.5], "bonds_at_the_saddle": "C–H 1.62 Å", "log10_prefactor": 14.2}, {"step": "cyclo[CCHCH2CHCHCHCH2CH]* → cyclo[CCCH2CHCHCHCH2CH]* + H*", "rev-vdW-DF2": [-0.12, 0.45, 9.4, 10.1, 10.5], "r²SCAN+rVV10": [-0.14, 0.46, 9.3, 10.0, 10.4], "optB88-vdW": [-0.06, 0.51, 8.8, 9.5, 10.1], "RPBE": [-0.08, 0.5, 8.9, 9.6, 10.1], "bonds_at_the_saddle": "C–H 1.57 Å", "log10_prefactor": 14.0}, {"step": "cyclo[CCCH2CHCHCHCH2CH]* → cyclo[CCCH2CHCHCCH2CH]* + H*", "rev-vdW-DF2": [-0.08, 0.58, 8.2, 9.0, 9.6], "r²SCAN+rVV10": [-0.11, 0.59, 8.0, 8.9, 9.5], "optB88-vdW": [0.08, 0.73, 6.6, 7.7, 8.5], "RPBE": [0.13, 0.79, 6.0, 7.2, 8.1], "bonds_at_the_saddle": "C–H 1.52 Å", "log10_prefactor": 14.1}, {"step": "cyclo[CCCH2CHCHCCH2CH]* → cyclo[CCCH2CHCHCCHCH]* + H*", "rev-vdW-DF2": [-0.29, 0.53, 9.0, 9.7, 10.3], "r²SCAN+rVV10": [-0.36, 0.49, 9.4, 10.1, 10.6], "optB88-vdW": [-0.18, 0.66, 7.6, 8.6, 9.3], "RPBE": [-0.19, 0.64, 7.9, 8.8, 9.5], "bonds_at_the_saddle": "C–H 1.49 Å", "log10_prefactor": 14.4}, {"step": "cyclo[CCCH2CHCHCCHCH]* → cyclo[CCCHCHCCHCHCH]* + H*", "rev-vdW-DF2": [-0.32, 0.69, 7.0, 8.1, 8.8], "r²SCAN+rVV10": [-0.42, 0.64, 7.4, 8.4, 9.2], "optB88-vdW": [-0.28, 0.76, 6.1, 7.4, 8.3], "RPBE": [-0.28, 0.75, 6.2, 7.5, 8.3], "bonds_at_the_saddle": "C–H 1.48 Å", "log10_prefactor": 14.1}, {"step": "cyclo[CCCHCHCCHCHCH]* → CCHCHCHCCHCHC*", "rev-vdW-DF2": [-0.56, 0.98, 3.1, 4.8, 6.1], "r²SCAN+rVV10": [-0.74, 0.96, 3.2, 4.9, 6.2], "optB88-vdW": [-0.52, 1.02, 2.5, 4.4, 5.7], "RPBE": [-0.53, 1.0, 2.8, 4.6, 5.9], "bonds_at_the_saddle": "C–C 1.95 Å", "log10_prefactor": 13.4}, {"step": "acac* → CH3C(O)CHC(CH2)O* + H*", "rev-vdW-DF2": [-0.29, 0.39, 10.5, 11.1, 11.4], "r²SCAN+rVV10": [-0.41, 0.32, 11.2, 11.6, 11.9], "optB88-vdW": [-0.25, 0.46, 9.8, 10.4, 10.9], "RPBE": [-0.26, 0.43, 10.1, 10.7, 11.2], "bonds_at_the_saddle": "C–H 1.42 Å", "log10_prefactor": 14.5}, {"step": "CH3C(O)CHC(CH2)O* → CH2C(O)CHC(CH2)O* + H*", "rev-vdW-DF2": [-0.4, 0.26, 10.7, 10.9, 11.1], "r²SCAN+rVV10": [-0.52, 0.2, 11.3, 11.4, 11.6], "optB88-vdW": [-0.29, 0.39, 9.3, 9.8, 10.2], "RPBE": [-0.12, 0.52, 7.9, 8.7, 9.2], "bonds_at_the_saddle": "C–H 1.44 Å", "log10_prefactor": 13.2}, {"step": "CH2C(O)CHC(CH2)O* → CH2C(O)CHC(CH)O* + H*", "rev-vdW-DF2": [0.54, 1.13, 3.2, 5.1, 6.4], "r²SCAN+rVV10": [0.63, 1.24, 2.0, 4.1, 5.5], "optB88-vdW": [0.62, 1.2, 2.4, 4.4, 5.8], "RPBE": [0.38, 0.99, 4.7, 6.3, 7.4], "bonds_at_the_saddle": "C–H 1.58 Å", "log10_prefactor": 15.0}, {"step": "CH2C(O)CHC(CH)O* → CH2C(O)CHCO* + CH*", "rev-vdW-DF2": [-0.68, 0.52, 7.8, 8.7, 9.4], "r²SCAN+rVV10": [-0.86, 0.52, 7.8, 8.7, 9.4], "optB88-vdW": [-0.59, 0.6, 7.0, 8.1, 8.8], "RPBE": [-0.45, 0.65, 6.4, 7.6, 8.4], "bonds_at_the_saddle": "C–C 1.82 Å", "log10_prefactor": 13.3}, {"step": "CCHCHCHCCHCHC* → CHCHCHC* + CCHCHC*", "times": "4", "rev-vdW-DF2": [0.26, 1.37, -0.4, 2.1, 3.9], "r²SCAN+rVV10": [0.2, 1.45, -1.3, 1.3, 3.2], "optB88-vdW": [0.35, 1.34, -0.1, 2.3, 4.1], "RPBE": [0.24, 1.23, 1.1, 3.3, 4.9], "bonds_at_the_saddle": "C–C 1.98 Å", "log10_prefactor": 14.1}, {"step": "CH2C(O)CHCO* → CH2C(CH)O* + CO*", "rev-vdW-DF2": [-0.26, 0.82, 5.4, 6.9, 7.9], "r²SCAN+rVV10": [-0.28, 0.91, 4.4, 6.1, 7.3], "optB88-vdW": [-0.23, 0.81, 5.5, 7.0, 8.0], "RPBE": [-0.44, 0.6, 7.7, 8.8, 9.6], "bonds_at_the_saddle": "C–C 1.83 Å", "log10_prefactor": 14.1}, {"step": "CH2C(CH)O* → CH2C(C)O* + H*", "rev-vdW-DF2": [-0.1, 0.45, 10.3, 10.9, 11.4], "r²SCAN+rVV10": [-0.17, 0.56, 9.1, 10.0, 10.6], "optB88-vdW": [-0.02, 0.47, 10.1, 10.8, 11.3], "RPBE": [-0.04, 0.23, 12.6, 12.9, 13.1], "bonds_at_the_saddle": "C–H 1.55 Å", "log10_prefactor": 14.9}, {"step": "CH2C(C)O* → CH2CO* + C*", "rev-vdW-DF2": [-0.29, 0.55, 8.4, 9.3, 10.0], "r²SCAN+rVV10": [-0.39, 0.65, 7.3, 8.5, 9.3], "optB88-vdW": [-0.27, 0.54, 8.5, 9.4, 10.1], "RPBE": [-0.27, 0.39, 10.1, 10.8, 11.2], "bonds_at_the_saddle": "C–C 1.99 Å", "log10_prefactor": 14.2}, {"step": "CHCHCHC* → CCHCHC* + H*", "times": "4", "rev-vdW-DF2": [-0.25, 0.33, 10.8, 11.2, 11.5], "r²SCAN+rVV10": [-0.31, 0.3, 11.0, 11.4, 11.7], "optB88-vdW": [-0.21, 0.38, 10.2, 10.7, 11.1], "RPBE": [-0.23, 0.36, 10.4, 10.9, 11.3], "bonds_at_the_saddle": "C–H 1.57 Å", "log10_prefactor": 14.1}, {"step": "CCHCHC* → CHCHC* + C*", "times": "2", "rev-vdW-DF2": [0.54, 1.53, -2.7, 0.0, 2.0], "r²SCAN+rVV10": [0.39, 1.54, -2.8, 0.0, 1.9], "optB88-vdW": [0.56, 1.56, -3.1, -0.3, 1.7], "RPBE": [0.59, 1.58, -3.3, -0.4, 1.6], "bonds_at_the_saddle": "C–C 2.08 Å", "log10_prefactor": 13.5}, {"step": "CHCHC* → CHC* + CH*", "times": "2", "rev-vdW-DF2": [-0.07, 1.14, 2.0, 4.1, 5.5], "r²SCAN+rVV10": [-0.16, 1.19, 1.5, 3.6, 5.1], "optB88-vdW": [0.0, 1.17, 1.7, 3.8, 5.2], "RPBE": [-0.01, 1.18, 1.6, 3.7, 5.2], "bonds_at_the_saddle": "C–C 2.00 Å", "log10_prefactor": 14.1}, {"step": "CH2CO* → CH2CO(g)", "rev-vdW-DF2": [1.78, 1.78, -0.5, 2.7, 4.9], "r²SCAN+rVV10": [2.08, 2.08, -3.7, 0.0, 2.6], "optB88-vdW": [1.71, 1.71, 0.2, 3.3, 5.4], "RPBE": [0.81, 0.81, 9.8, 11.2, 12.1], "log10_prefactor": 18.3}, {"step": "CHC* + H* → C2H2*", "times": "2", "rev-vdW-DF2": [-0.27, 0.7, 6.0, 7.3, 8.3], "r²SCAN+rVV10": [-0.17, 0.75, 5.4, 6.8, 7.8], "optB88-vdW": [-0.4, 0.7, 6.0, 7.3, 8.3], "RPBE": [-0.39, 0.7, 6.0, 7.3, 8.2], "bonds_at_the_saddle": "C–H 1.61 Å", "log10_prefactor": 13.5}, {"step": "CO* → CO(g)", "rev-vdW-DF2": [2.1, 2.1, -5.7, -1.9, 0.7], "r²SCAN+rVV10": [2.3, 2.3, -7.8, -3.7, -0.8], "optB88-vdW": [2.0, 2.0, -4.6, -1.0, 1.5], "RPBE": [1.58, 1.58, -0.2, 2.7, 4.6], "log10_prefactor": 16.6}, {"step": "C* + H* → CH*", "times": "3", "rev-vdW-DF2": [-0.28, 0.74, 5.5, 6.9, 7.8], "r²SCAN+rVV10": [-0.17, 0.82, 4.7, 6.2, 7.3], "optB88-vdW": [-0.35, 0.74, 5.5, 6.9, 7.9], "RPBE": [-0.37, 0.73, 5.6, 7.0, 8.0], "bonds_at_the_saddle": "C–H 1.61 Å", "log10_prefactor": 13.4}, {"step": "2 CH* → C2H2*", "times": "3", "rev-vdW-DF2": [0.46, 1.14, 0.6, 2.8, 4.3], "r²SCAN+rVV10": [0.57, 1.21, -0.1, 2.1, 3.7], "optB88-vdW": [0.4, 1.13, 0.7, 2.9, 4.4], "RPBE": [0.4, 1.13, 0.8, 2.9, 4.4], "bonds_at_the_saddle": "C–C 2.31 Å", "log10_prefactor": 12.8}, {"step": "C2H2* + H* → CH2CH*", "times": "5", "rev-vdW-DF2": [0.42, 0.63, 6.1, 7.3, 8.2], "r²SCAN+rVV10": [0.46, 0.67, 5.7, 7.0, 7.9], "optB88-vdW": [0.37, 0.64, 6.0, 7.3, 8.1], "RPBE": [0.35, 0.62, 6.2, 7.4, 8.3], "bonds_at_the_saddle": "C–H 1.50 Å", "log10_prefactor": 12.9}, {"step": "CH2CH* + H* → C2H4*", "times": "5", "rev-vdW-DF2": [0.07, 0.52, 7.1, 8.2, 8.9], "r²SCAN+rVV10": [0.17, 0.62, 6.1, 7.3, 8.2], "optB88-vdW": [-0.08, 0.48, 7.6, 8.6, 9.3], "RPBE": [-0.13, 0.49, 7.5, 8.5, 9.2], "bonds_at_the_saddle": "C–H 1.61 Å", "log10_prefactor": 12.8}, {"step": "C2H4* → C2H4(g)", "times": "5", "rev-vdW-DF2": [1.26, 1.26, 3.3, 5.4, 6.9], "r²SCAN+rVV10": [1.49, 1.49, 0.7, 3.3, 5.1], "optB88-vdW": [1.23, 1.23, 3.6, 5.7, 7.2], "RPBE": [0.51, 0.51, 11.2, 12.0, 12.5], "log10_prefactor": 16.5}, {"step": "Rh* → Rh(s)", "reaction_energy_eV": {"rev-vdW-DF2": -1.55, "r²SCAN+rVV10": -1.62, "optB88-vdW": -1.47, "RPBE": -1.36}}]}, {"dose": "CH3CH(CH3)OH", "sum": "3/2 CH3CH(CH3)OH(g) + 6 CCHCHC* → 3 CCHCHCHCCHCHC* + 3/2 CH3C(CH3)O(g)", "steps": [{"step": "CH3CH(CH3)OH(g) → CH3CH(CH3)OH*", "times": "3/2", "rev-vdW-DF2": [-0.83, 0.0, 5.0, 5.0, 4.9], "r²SCAN+rVV10": [-1.03, 0.0, 5.0, 5.0, 4.9], "optB88-vdW": [-0.9, 0.0, 5.0, 5.0, 4.9], "RPBE": [0.06, 0.06, 0.3, 0.6, 0.8]}, {"step": "CH3CH(CH3)OH* → CH3CH(CH3)O* + H*", "times": "3/2", "rev-vdW-DF2": [-0.29, 0.79, 6.6, 7.7, 8.5], "r²SCAN+rVV10": [-0.42, 0.83, 6.2, 7.4, 8.2], "optB88-vdW": [-0.26, 0.84, 6.2, 7.3, 8.1], "RPBE": [0.01, 0.97, 4.8, 6.2, 7.2], "bonds_at_the_saddle": "O–H 1.54 Å", "log10_prefactor": 14.7}, {"step": "CH3CH(CH3)O* → CH3C(CH3)O* + H*", "times": "3/2", "rev-vdW-DF2": [-0.1, 0.6, 7.9, 8.8, 9.4], "r²SCAN+rVV10": [-0.17, 0.58, 8.1, 8.9, 9.5], "optB88-vdW": [-0.01, 0.69, 7.0, 8.0, 8.7], "RPBE": [0.15, 0.77, 6.2, 7.3, 8.2], "bonds_at_the_saddle": "C–H 1.54 Å", "log10_prefactor": 14.1}, {"step": "CH3C(CH3)O* → CH3C(CH3)O(g)", "times": "3/2", "rev-vdW-DF2": [0.91, 0.91, 9.1, 10.7, 11.8], "r²SCAN+rVV10": [1.21, 1.21, 5.9, 8.1, 9.6], "optB88-vdW": [0.93, 0.93, 8.9, 10.6, 11.7], "RPBE": [-0.37, 0.0, 13.0, 13.1, 13.1], "log10_prefactor": 18.7}, {"step": "CCHCHC* + H* → CHCHCHC*", "times": "3", "rev-vdW-DF2": [0.25, 0.58, 7.1, 8.2, 9.0], "r²SCAN+rVV10": [0.31, 0.62, 6.7, 7.8, 8.7], "optB88-vdW": [0.21, 0.58, 7.0, 8.1, 8.9], "RPBE": [0.23, 0.59, 7.0, 8.1, 8.9], "bonds_at_the_saddle": "C–H 1.57 Å", "log10_prefactor": 13.3}, {"step": "CHCHCHC* + CCHCHC* → CCHCHCHCCHCHC*", "times": "3", "rev-vdW-DF2": [-0.26, 1.11, 1.0, 3.1, 4.6], "r²SCAN+rVV10": [-0.2, 1.25, -0.5, 1.9, 3.6], "optB88-vdW": [-0.35, 0.99, 2.3, 4.2, 5.5], "RPBE": [-0.24, 0.99, 2.3, 4.2, 5.5], "bonds_at_the_saddle": "C–C 1.98 Å", "log10_prefactor": 12.9}]}]}, "competing_reactions": {"fastest_steps_of_each_reactant_and_ligand": {"Rh(acac)(cod)*": [{"step": "Rh(acac)(cod)* → Rh(cod)* + acac*", "values": "as above"}, {"step": "Rh(acac)(cod)* → Rh(CH3C(O)CHC(CH2)O)(cod)* + H*", "rev-vdW-DF2": [-0.3, 0.44, 9.5, 10.1, 10.5], "r²SCAN+rVV10": [-0.43, 0.38, 10.1, 10.6, 11.0], "optB88-vdW": [-0.22, 0.55, 8.4, 9.2, 9.8], "RPBE": [-0.17, 0.55, 8.3, 9.1, 9.7], "bonds_at_the_saddle": "C–H 1.40 Å", "log10_prefactor": 14.0}, {"step": "Rh(acac)(cod)* → Rh(cyclo[CH2CH2CHCHCH2CHCHCH])(acac)* + H*", "rev-vdW-DF2": [-0.28, 0.74, 6.5, 7.6, 8.4], "r²SCAN+rVV10": [-0.43, 0.71, 6.8, 7.8, 8.6], "optB88-vdW": [-0.13, 0.89, 4.9, 6.2, 7.2], "RPBE": [0.23, 1.06, 3.1, 4.8, 6.0], "bonds_at_the_saddle": "C–H 1.54 Å", "log10_prefactor": 14.1}, {"step": "Rh(acac)(cod)* → Rh(acac)(cod)(g)", "rev-vdW-DF2": [2.69, 2.69, -8.6, -3.6, -0.1], "r²SCAN+rVV10": [3.38, 3.38, -16.0, -9.6, -5.2], "optB88-vdW": [2.74, 2.74, -9.2, -4.1, -0.5], "RPBE": [-0.5, 0.0, 13.0, 13.1, 13.1], "log10_prefactor": 20.0}], "CH3CH(CH3)OH*": [{"step": "CH3CH(CH3)OH* → CH3CH(CH3)OH(g)", "rev-vdW-DF2": [0.83, 0.83, 8.3, 9.7, 10.6], "r²SCAN+rVV10": [1.03, 1.03, 6.1, 7.9, 9.1], "optB88-vdW": [0.9, 0.9, 7.6, 9.1, 10.1], "RPBE": [-0.06, 0.0, 13.0, 13.1, 13.1], "log10_prefactor": 17.0}, {"step": "CH3CH(CH3)OH* → CH3CH(CH3)O* + H*", "values": "as above"}, {"step": "CH3CH(CH3)OH* → CH3CH(CH2)OH* + H*", "rev-vdW-DF2": [0.0, 0.68, 6.4, 7.4, 8.1], "r²SCAN+rVV10": [-0.11, 0.63, 6.9, 7.8, 8.5], "optB88-vdW": [0.08, 0.78, 5.2, 6.4, 7.3], "RPBE": [0.27, 0.92, 3.8, 5.2, 6.3], "bonds_at_the_saddle": "C–H 1.49 Å", "log10_prefactor": 13.3}], "acac*": [{"step": "acac* → CH3C(O)CHC(CH2)O* + H*", "values": "as above"}], "cod*": [{"step": "cod* → cyclo[CH2CH2CHCHCH2CHCHCH]* + H*", "rev-vdW-DF2": [-0.63, 0.23, 11.5, 11.7, 11.9], "r²SCAN+rVV10": [-0.7, 0.22, 11.5, 11.7, 11.9], "optB88-vdW": [-0.54, 0.31, 10.6, 11.0, 11.3], "RPBE": [-0.46, 0.35, 10.1, 10.6, 11.0], "bonds_at_the_saddle": "C–H 1.33 Å", "log10_prefactor": 13.7}, {"step": "cod* → cod(g)", "rev-vdW-DF2": [2.06, 2.06, -3.5, 0.4, 3.1], "r²SCAN+rVV10": [2.57, 2.57, -9.0, -4.1, -0.8], "optB88-vdW": [1.95, 1.95, -2.3, 1.3, 3.9], "RPBE": [-0.06, 0.0, 13.0, 13.1, 13.1], "log10_prefactor": 18.5}]}, "the_precursor_alone": {"about": "One dose and purge of the precursor on the clean face at 400 °C, in rev-vdW-DF2's simulation.", "gases_given_off_less_taken_up_per_nm2": {"H2(g)": 11, "CO(g)": 3.3, "Rh(acac)(cod)(g)": -1.7}, "left_on_each_nm2": {"CCHCHC*": 2.9, "CCHCHCHC*": 1.4}, "one_of_its_routes": "Rh(acac)(cod)(g) → Rh(s) + CCHCHCHC* + 3/2 CCHCHC* + 2 CO(g) + 13/2 H2(g)", "steps": [{"step": "Rh(acac)(cod)(g) → Rh(acac)(cod)*", "values": "as above"}, {"step": "Rh(acac)(cod)* → Rh(cod)* + acac*", "values": "as above"}, {"step": "Rh(cod)* → Rh(cyclo[CH2CH2CHCHCH2CHCHCH])* + H*", "values": "as above"}, {"step": "Rh(cyclo[CH2CH2CHCHCH2CHCHCH])* → Rh* + cyclo[CH2CH2CHCHCH2CHCHCH]*", "values": "as above"}, {"step": "cyclo[CH2CH2CHCHCH2CHCHCH]* → cyclo[CH2CHCHCHCH2CHCHCH]* + H*", "values": "as above"}, {"step": "cyclo[CH2CHCHCHCH2CHCHCH]* → cyclo[CCHCH2CHCHCHCH2CH]* + H*", "values": "as above"}, {"step": "cyclo[CCHCH2CHCHCHCH2CH]* → cyclo[CCCH2CHCHCHCH2CH]* + H*", "values": "as above"}, {"step": "cyclo[CCCH2CHCHCHCH2CH]* → cyclo[CCCH2CHCHCCH2CH]* + H*", "values": "as above"}, {"step": "cyclo[CCCH2CHCHCCH2CH]* → cyclo[CCCH2CHCHCCHCH]* + H*", "values": "as above"}, {"step": "cyclo[CCCH2CHCHCCHCH]* → cyclo[CCCHCHCCHCHCH]* + H*", "values": "as above"}, {"step": "cyclo[CCCHCHCCHCHCH]* → CCHCHCHCCHCHC*", "values": "as above"}, {"step": "acac* → CH3C(O)CHC(CH2)O* + H*", "values": "as above"}, {"step": "CH3C(O)CHC(CH2)O* → CH2C(O)CHC(CH2)O* + H*", "values": "as above"}, {"step": "CH2C(O)CHC(CH2)O* → CH2C(O)CHC(CH)O* + H*", "values": "as above"}, {"step": "CH2C(O)CHC(CH)O* → CH2C(O)CHCO* + CH*", "values": "as above"}, {"step": "CCHCHCHCCHCHC* → CCHCHCHC* + CHCHC*", "rev-vdW-DF2": [0.22, 1.32, 0.3, 2.7, 4.4], "r²SCAN+rVV10": [0.16, 1.37, -0.3, 2.2, 4.0], "optB88-vdW": [0.2, 1.28, 0.7, 3.0, 4.7], "RPBE": [0.06, 1.23, 1.3, 3.5, 5.1], "bonds_at_the_saddle": "C–C 2.01 Å", "log10_prefactor": 14.3}, {"step": "CH2C(O)CHCO* → CH2C(CH)O* + CO*", "values": "as above"}, {"step": "CH2C(CH)O* → CH2C(C)O* + H*", "values": "as above"}, {"step": "CH2C(C)O* → CH2CO* + C*", "values": "as above"}, {"step": "CH2CO* → CHCO* + H*", "rev-vdW-DF2": [-0.17, 0.5, 9.6, 10.3, 10.8], "r²SCAN+rVV10": [-0.14, 0.56, 8.9, 9.7, 10.3], "optB88-vdW": [-0.12, 0.55, 9.0, 9.8, 10.4], "RPBE": [-0.26, 0.4, 10.6, 11.2, 11.6], "bonds_at_the_saddle": "C–H 1.54 Å", "log10_prefactor": 14.7}, {"step": "CHCO* → CO* + CH*", "rev-vdW-DF2": [-1.19, 0.24, 11.0, 11.4, 11.7], "r²SCAN+rVV10": [-1.33, 0.2, 11.4, 11.8, 12.0], "optB88-vdW": [-1.13, 0.32, 10.1, 10.7, 11.0], "RPBE": [-1.11, 0.31, 10.2, 10.8, 11.1], "bonds_at_the_saddle": "C–C 1.59 Å", "log10_prefactor": 13.5}, {"step": "CO* → CO(g)", "times": "2", "values": "as above"}, {"step": "2 CH* → C2H2*", "times": "1/2", "values": "as above"}, {"step": "C2H2* → CHC* + H*", "times": "1/2", "rev-vdW-DF2": [0.27, 0.97, 4.6, 6.2, 7.3], "r²SCAN+rVV10": [0.17, 0.93, 5.1, 6.6, 7.7], "optB88-vdW": [0.4, 1.09, 3.3, 5.1, 6.4], "RPBE": [0.39, 1.09, 3.3, 5.1, 6.4], "bonds_at_the_saddle": "C–H 1.61 Å", "log10_prefactor": 14.7}, {"step": "CHC* + CH* → CHCHC*", "times": "1/2", "rev-vdW-DF2": [0.07, 1.21, 0.1, 2.3, 3.9], "r²SCAN+rVV10": [0.16, 1.35, -1.4, 1.2, 2.9], "optB88-vdW": [0.0, 1.17, 0.5, 2.7, 4.2], "RPBE": [0.01, 1.19, 0.3, 2.5, 4.1], "bonds_at_the_saddle": "C–C 2.00 Å", "log10_prefactor": 13.0}, {"step": "CHCHC* + CH* → CHCHCHC*", "times": "1/2", "rev-vdW-DF2": [0.0, 0.92, 3.0, 4.7, 5.9], "r²SCAN+rVV10": [0.09, 1.05, 1.6, 3.6, 5.0], "optB88-vdW": [0.0, 0.94, 2.7, 4.5, 5.7], "RPBE": [0.01, 0.95, 2.7, 4.5, 5.7], "bonds_at_the_saddle": "C–C 1.94 Å", "log10_prefactor": 12.8}, {"step": "CHCHCHC* → CCHCHC* + H*", "times": "1/2", "values": "as above"}, {"step": "CHCHC* + C* → CCHCHC*", "rev-vdW-DF2": [-0.54, 0.99, 2.3, 4.2, 5.5], "r²SCAN+rVV10": [-0.39, 1.15, 0.7, 2.8, 4.3], "optB88-vdW": [-0.56, 1.0, 2.2, 4.1, 5.4], "RPBE": [-0.59, 0.99, 2.4, 4.2, 5.5], "bonds_at_the_saddle": "C–C 2.08 Å", "log10_prefactor": 12.9}, {"step": "2 H* → H2*, with no saddle by assumption", "times": "13/2", "note": "Many starts of H2* fell apart as they relaxed on the learned potential PET-MAD, so the simulation lets it split and rejoin with no saddle, beside any path that has one. DFT didn't test that.", "reaction_energy_eV": {"rev-vdW-DF2": 0.57, "r²SCAN+rVV10": 0.62, "optB88-vdW": 0.53, "RPBE": 0.53}}, {"step": "H2* → H2(g)", "times": "13/2", "rev-vdW-DF2": [0.47, 0.47, 9.4, 10.2, 10.7], "r²SCAN+rVV10": [0.65, 0.65, 7.4, 8.6, 9.3], "optB88-vdW": [0.39, 0.39, 10.3, 10.9, 11.3], "RPBE": [0.22, 0.22, 12.0, 12.3, 12.6], "log10_prefactor": 14.3}, {"step": "Rh* → Rh(s)", "values": "as above"}]}, "by_thermodynamics": {"about": "Each reactant's most favourable overall reaction by itself or with the film, whatever its rate, among the calculated solids and this network's gases, by rev-vdW-DF2's free energy at 300 °C.", "Rh(acac)(cod)": {"reaction": "Rh(acac)(cod)(g) → Rh(s) + 29/4 C(s) + CO2(g) + 19/4 CH4(g)", "electronic energy, and free energy at 200, 300 and 400 °C with each gas at 1 bar, in eV": {"rev-vdW-DF2": [-4.42, -7.87, -8.51, -9.13], "r²SCAN+rVV10": [-4.42, -7.87, -8.51, -9.14], "optB88-vdW": [-4.48, -7.93, -8.57, -9.19], "RPBE": [-4.36, -7.81, -8.45, -9.07]}, "agreement": "The functionals agree on the sign at 300 °C, where they differ by up to 0.12 eV, or 1% of its mean size."}, "CH3CH(CH3)OH": {"reaction": "CH3CH(CH3)OH(g) → 1/2 C(s) + 1/2 CO2(g) + 2 CH4(g)", "electronic energy, and free energy at 200, 300 and 400 °C with each gas at 1 bar, in eV": {"rev-vdW-DF2": [-0.65, -1.7, -1.89, -2.07], "r²SCAN+rVV10": [-0.63, -1.68, -1.87, -2.05], "optB88-vdW": [-0.7, -1.75, -1.94, -2.12], "RPBE": [-0.94, -1.99, -2.18, -2.36]}, "agreement": "The functionals agree on the sign at 300 °C, where they differ by up to 0.31 eV, or 16% of its mean size."}}, "decomposition_in_the_gas": {"method": "Single points in Gaussian bases in our DFT code, on PBE0-D3(BJ) structures, for the single steps that a search with the learned potential OrbMol-v2 found likeliest. Saddles have transition-state theory's rates, and bonds that break without one a ceiling, from rejoining at every collision. The rates are for 10 Pa of the vapour in 100 Pa of N2, and are forward ones alone, so less is lost where the products rejoin. Surfaces, chains and routes of several steps aren't counted, and can be far faster. Against 5 measured rates of silanes' and aluminium alkyls' eliminations at high pressure, the rates were off by a mean factor of 18.1 in ωB97M-V, 19.8 in PBE0-D3(BJ) and 86.0 in r²SCAN-D4. As free-energy barriers, in ωB97M-V, 8 differences between them of over 0.2 eV (0.68 on average) were 29% off, and 100% had the right sign. So ωB97M-V missed our pass mark (tenfold, with differences under 50% off and 85% right in sign). No transition metal's rate was checked, nor the slowing at low pressure. These rates aren't in the simulation.", "Rh(acac)(cod)": {"fastest_at_400_°C": "Rh(acac)(cod) → Rh(CH3)(cod) + CH3C(O)CHCO", "doubts": ["A cyclic diene can pass its hydrogens to the metal and on to another ligand, or lose them as H2, in several steps, which the total lacks."], "log10 of a ceiling on the calculated channels' forward rate per second at 200, 300 and 400 °C": {"ωB97M-V": [-12.1, -6.2, -2.0], "PBE0-D3(BJ)": [-12.2, -6.2, -2.1], "r²SCAN-D4": [-12.0, -6.1, -1.9], "ωB97M(2)": [-13.1, -7.0, -2.7], "CCSD(T)": [-12.6, -6.6, -2.4]}}, "CH3CH(CH3)OH": {"fastest_at_400_°C": "CH3CH(CH3)OH → CH3CHCH2 + H2O", "log10 of the calculated channels' forward rate per second at 200, 300 and 400 °C": {"ωB97M-V": [-16.1, -10.9, -7.3], "PBE0-D3(BJ)": [-15.7, -10.5, -6.9], "r²SCAN-D4": [-14.0, -9.2, -5.6], "ωB97M(2)": [-16.6, -11.3, -7.6], "CCSD(T)": [-16.9, -11.6, -7.8]}}}}, "simulated_growth": {"about": "Simulated every 25 °C. Growth is the metal's atoms a nm² in the last cycle, and counts from 0.15. It's unlimited, as in chemical vapour deposition, if it's over 30 or if a dose of the precursor by itself still deposits over a quarter as much after 200 to 1,900 s of it, on the shared steps, which lack any traps or routes that this cycle's add. That deposit may then still be changing, by tenfold or more. What one reactant deposits otherwise is named at about that share, and etching is a net loss of the metal. Such rates assume an endless supply of gas. Self-limited growth needn't be saturated, since the cycle may clear the residues that stop a reactant by itself. A window is where growth is self-limited, the metal's share of the deposit is within 9 at.% of the film's, the precursor doesn't go on depositing with its residues, and no foreign solid is named. One is named only if it's favoured at the end of every dose (in unlimited growth, of the precursor's), among the elements and the incomplete set of compounds, nearly all binary, that were calculated. The face also has to hold over one atom a nm² of each of its foreign elements, even if only in whole ligands, so a solid may be favoured within a window too. Of several, the one that gains most for each of its atoms is named, though another may be more stable. All four functionals put every checked deposition from a halide, a carbonyl or RuO4 too far uphill, by about half of its enthalpy's mean size, so a lack of growth, or etching, may be false even where they agree.", "doubt": "The precursor's carbon has no sink in the model's main runs, so any that stays shuts the face, and limits the growth by assumption. A lack of deposition by the precursor alone, or a window's upper end, is therefore no sign that it's stable. In the other limit, if its carbon can also become graphite with no barrier, which may be too easy, the precursor alone first goes on depositing at 375 °C in rev-vdW-DF2. Only bare C atoms and chains become graphite, so any other fragments can jam the face, and delay that by over 100 K.", "rev-vdW-DF2": {"outcomes": {"50 to 650 °C": "no growth of Rh, with solid C favoured"}, "°C": [100, 150, 200, 250, 300, 350, 400], "Rh in a cycle": [0, 0, 0, 0, 0, 0, 0], "Rh from the precursor alone, with no sink for its carbon": [0, 0, 0, 0, 0, 0, 0], "Rh from the precursor alone, if its residues can form solids, and its carbon graphite, with no barrier": [0, 0, 0, 0, 0, 0, 2.6], "C left in broken ligands by its first dose": [12, 18, 19, 18, 18, 18, 18], "at_400_°C_where_the_cycles_give_no_growth": {"left_on_each_nm2": {"CCHCHC*": 4.0, "CCHCHCHC*": 0.41}}}, "r²SCAN+rVV10": {"outcomes": {"50 to 650 °C": "no growth of Rh, with solid C favoured"}, "°C": [100, 150, 200, 250, 300, 350, 400], "Rh in a cycle": [0, 0, 0, 0, 0, 0, 0], "Rh from the precursor alone, with no sink for its carbon": [0, 0, 0, 0, 0, 0, 0], "Rh from the precursor alone, if its residues can form solids, and its carbon graphite, with no barrier": [0.0059, 0, 0, 0, 0, 0, 2.4], "C left in broken ligands by its first dose": [17, 18, 18, 18, 18, 18, 18], "at_400_°C_where_the_cycles_give_no_growth": {"left_on_each_nm2": {"CCHCHC*": 3.1, "CCHCHCHC*": 1.1}}}, "optB88-vdW": {"outcomes": {"50 to 650 °C": "no growth of Rh, with solid C favoured"}, "°C": [100, 150, 200, 250, 300, 350, 400], "Rh in a cycle": [0, 0, 0, 0, 0, 0, 0], "Rh from the precursor alone, with no sink for its carbon": [0.018, 0, 0, 0, 0, 0, 0], "Rh from the precursor alone, if its residues can form solids, and its carbon graphite, with no barrier": [0.021, 0, 0, 0, 0, 0, 0], "C left in broken ligands by its first dose": [14, 17, 22, 21, 20, 20, 19], "at_400_°C_where_the_cycles_give_no_growth": {"left_on_each_nm2": {"CCHCHC*": 3.0, "CCHCHCHC*": 1.1, "CCHCHCHCCHCHC*": 0.16}}}, "RPBE": {"outcomes": {"50 to 650 °C": "no growth of Rh"}, "°C": [100, 150, 200, 250, 300, 350, 400], "Rh in a cycle": [0, 0, 0, 0, 0, 0, 0], "Rh from the precursor alone, with no sink for its carbon": [0, 0, 0, 0, 0, 0, 0], "Rh from the precursor alone, if its residues can form solids, and its carbon graphite, with no barrier": [0, 0, 0, 0, 0, 0, 0], "C left in broken ligands by its first dose": [0, 0, 0, 0, 0, 0, 0], "at_400_°C_where_the_cycles_give_no_growth": {"left_on_each_nm2": {}, "most_limiting_step": "Rh(acac)(cod)* → Rh(cod)* + acac*, in the dose and purge of Rh(acac)(cod). Its barrier on the bare face is 0.08 eV. Made ten times faster both ways, it raises the growth a few cycles later from 1.2e-06 to 2e-06, the most of 48 tried that pile up no residue. Over the last 20 of 200 more cycles the mean growth is 2.2e-06 with that haste, and 1.2e-06 without."}}, "rev-vdW-DF2, if every adsorbate crowds every other": {"50 to 650 °C": "no growth of Rh, with solid C favoured"}}, "one_simulated_cycle": {"about": "Cycle 100 of rev-vdW-DF2's simulation at 400 °C, on each nm². Only the largest amounts are given.", "doses": [{"dose": "Rh(acac)(cod)", "gases_given_off_less_taken_up": {}, "left_after_its_purge": {"CCHCHC*": 4.0, "CCHCHCHC*": 0.41}}, {"dose": "CH3CH(CH3)OH", "gases_given_off_less_taken_up": {}, "left_after_its_purge": {"CCHCHC*": 4.0, "CCHCHCHC*": 0.41}}]}, "simulated_window_up_to_400_°C": {"rev-vdW-DF2": "none", "r²SCAN+rVV10": "none", "optB88-vdW": "none", "RPBE": "none", "agreement": "No functional has one.", "rev-vdW-DF2, if every adsorbate crowds every other": "none"}}